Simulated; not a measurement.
{"material": "amorphous HfO₂", "defect": "electrons trapped by the film itself, singly and as a closed-shell pair", "method": "These results are calculated by density functional theory, in the hybrid HSE06 unless a key names another functional. The film is modelled by 6 periodic cells, with no surface, which were chosen from 12 for a low energy and a wide gap. First the learned potential PET-MAD-S 1.6 quenched them from the melt at about 70 K/ps, with springs to keep hot anions from pairing. r²SCAN then aged each by keeping whichever of over 100 local disturbances lowered it, and r²SCAN+rVV10 relaxed it to zero stress. Plain r²SCAN then relaxed its atoms once more. Each site is one cell, with the deepest trap that was found in it at each charge. A pair can lie elsewhere than a single carrier, or switch several bonds, so U needn't be one trap's. Our plane-wave PAW DFT code relaxed each charge at fixed volume and spin, first in r²SCAN (500 eV) from distorted starts and from the neighbouring charges' structures, and then in HSE06 (450 eV) from the best of those, at Γ. Spin–orbit coupling and zero-point motion are left out. Charged cells have Kumagai and Oba's correction, and vertical levels that of Gake et al., both in our own code, with the film's dielectric constants from perturbation theory in r²SCAN, at Γ in one to three of its cells.", "known_error": "In our tests, mostly on vacancies, H and main-group guests in oxides and nitrides, a site's thermodynamic level in HSE06 moved by 0.05 eV in VASP at the same structures (root mean square), by 0.2 in a cell four times as large, and by 0.2 with 60% more starts, which moved a mean of six sites by 0.1. Most hardly moved, and a few by 1 eV or more. Those starts moved HSE06's vertical levels by 0.4 eV, and formation energies in both HSE06 and r²SCAN by 0.2, apart from two sites in Si₃N₄. Where we compared them, HSE06's gaps of such cells lay from about 1.5 eV under measured ones (SiO₂ and AlN) to about 1 over (Nb₂O₅), so whether a level near an edge is in a real film's gap isn't settled.", "check_against_measurements": "In HSE06, eleven vertical levels in amorphous oxides were 0.9 eV from measured absorption, photoemission and detrapping energies (root mean square), which misses our bar of 0.6, though an absorption also has the attraction that these leave out. The error in a change was 1.2 eV, against 2.1 for predicting none. HSE06's thermodynamic levels in two silicate glasses failed against redox potentials in melts: under 80% of pairs were in order, and changes were worse than predicting none. A melt compensates each charge and these cells don't, and the errors follow the defect's charge, by about 1 eV for each unit.", "definitions": "A level is the Fermi level at which two relaxed charges are equal in energy, whatever barrier lies between them. A vertical level keeps the atoms of its first charge, and has no attraction between electron and hole. Each method's edges are its own highest filled and lowest empty levels of the same cell with nothing added. They can be tail states, and they and the film's own traps can lie on the miscoordinated atoms that a fast quench leaves. U is the level at which a charge gains an electron less that at which it loses one. A carrier counts as spread if under about half of it lies in a sphere of 15 atoms' volume. So small a cell can't hold a shallow, hydrogen-like state. A state with no unpaired electron is spin-restricted. Each method has its own state of each charge, which is the lowest that it found, except that one with a spread carrier has to be 0.7 eV lower to count. Charges that weren't tried can be lower, as the film itself can trap further carriers. A bond is any contact within 0.45 Å of the covalent radii's sum that no third atom bridges at over 80°. An atom's spin or share is that in its Voronoi cell.", "charges_tried": ["0", "−1", "−2"], "site": "6 of 6", "the_host_cells_atoms_by_number_of_bonds_in_r2scan": {"Hf": {"5": 1, "6": 12, "7": 19, "8": 4}, "O": {"2": 3, "3": 42, "4": 25, "5": 2}}, "structure_before_relaxing_made_from_the_r2scan_host": {"lattice_angstrom": [[11.318, 0.218, -0.187], [0.216, 10.967, -0.018], [-0.187, -0.018, 10.689]], "positions_angstrom": {"Hf1": [10.1, 7.27, 6.88], "Hf2": [10.08, 7.34, -0.16], "Hf3": [4.22, 4.71, 1.27], "Hf4": [3.18, 8.56, 7.41], "Hf5": [4.3, 5.72, 5.97], "Hf6": [0.74, 1.91, 9.26], "Hf7": [3.31, 7.65, 10.53], "Hf8": [9.92, 6.94, 3.65], "Hf9": [4.31, 1.42, 3.61], "Hf10": [8.03, 4.73, 6.18], "Hf11": [7.99, 10.23, 10.1], "Hf12": [1.18, 5.61, 9.34], "Hf13": [7.8, 1.91, 4.42], "Hf14": [5.63, 3.45, 8.88], "Hf15": [8.94, 9.8, 5.06], "Hf16": [10.22, 3.78, 3.94], "Hf17": [-0.33, 9.79, 8.67], "Hf18": [8.78, 4.35, 9.51], "Hf19": [6.71, 10.39, 2.45], "Hf20": [6.57, 7.14, 8.35], "Hf21": [2.04, 3.28, 3.38], "Hf22": [1.45, 6.5, 2.17], "Hf23": [1.15, 5.49, 5.66], "Hf24": [7.9, 4.55, 2.11], "Hf25": [3.75, 8.6, 3.21], "Hf26": [6.62, 7.55, 4.53], "Hf27": [10.22, 2.08, 1.03], "Hf28": [1.9, 0.21, 1.03], "Hf29": [3.78, 1.9, 6.77], "Hf30": [4.54, -0.04, 9.56], "Hf31": [0.54, 1.5, 5.99], "Hf32": [6.94, 7.34, 1.05], "Hf33": [6.18, 10.42, 6.59], "Hf34": [1.08, 9.06, 5.13], "Hf35": [10.05, 9.96, 1.89], "Hf36": [8.76, 1.84, 7.6], "O37": [9.69, 5.17, 2.56], "O38": [3.11, 9.21, 5.15], "O39": [9.78, 5.43, 5.28], "O40": [1.72, 8.12, 3.36], "O41": [7.88, 0.41, 6.14], "O42": [3.01, 9.28, 1.21], "O43": [3.91, 9.16, 9.28], "O44": [-0.02, 0.03, 1.91], "O45": [1.46, 3.71, 9.03], "O46": [4.67, 6.93, 7.61], "O47": [5.22, 1.12, 5.49], "O48": [6.82, 5.11, 8.75], "O49": [8.09, 9.11, 1.48], "O50": [5.84, 8.35, 2.53], "O51": [0.67, 3.43, 5.29], "O52": [7.43, 2.56, 8.99], "O53": [6.85, 9.63, 4.55], "O54": [2.89, 4.73, 4.82], "O55": [10.83, 1.2, 7.48], "O56": [6.56, 8.44, 6.69], "O57": [8.64, 3.49, 0.59], "O58": [6.64, 10.46, 8.54], "O59": [4.18, 3.32, 2.84], "O60": [8.41, 6.46, 7.53], "O61": [6.31, 1.42, 3.07], "O62": [10.65, 7.96, 8.67], "O63": [4.65, 7.15, 4.48], "O64": [10.56, 7.67, 1.81], "O65": [8.84, 0.55, 0.82], "O66": [4.28, 10.51, 7.26], "O67": [7.81, 4.04, 4.18], "O68": [8.43, 6.07, 0.42], "O69": [6.09, 5.48, 1.71], "O70": [6.28, 10.68, 0.41], "O71": [13.85, 1.58, 2.38], "O72": [8.97, 2.56, 2.78], "O73": [8.68, 7.77, 5.19], "O74": [9.27, 3.87, 7.57], "O75": [4.69, 10.48, 3.01], "O76": [0.48, 5.53, 3.71], "O77": [0.31, 5.68, 7.47], "O78": [3.1, 5.57, 10.33], "O79": [8.67, 10.98, 3.39], "O80": [-0.68, 5.29, -0.74], "O81": [1.95, 1.55, 7.47], "O82": [4.43, 3.86, 7.11], "O83": [10.03, 2.55, 9.59], "O84": [2.17, 4.61, 1.87], "O85": [4.95, 3.51, 10.67], "O86": [4.87, 1.65, 8.45], "O87": [10.4, 9.15, 3.78], "O88": [9.76, 2.22, 5.3], "O89": [2.78, 1.97, 4.98], "O90": [3.51, 6.84, 1.9], "O91": [2.57, 6.8, 6.28], "O92": [0.65, 10.94, 4.84], "O93": [10.21, 9.42, -0.15], "O94": [1.0, 6.91, 0.3], "O95": [5.38, 7.29, 10.3], "O96": [8.98, 0.03, 8.69], "O97": [7.32, 2.83, 6.29], "O98": [11.37, 7.46, 5.24], "O99": [12.01, 2.19, 11.05], "O100": [2.2, 7.41, 8.86], "O101": [10.13, 9.39, 6.61], "O102": [0.15, 2.76, 2.81], "O103": [7.8, 8.15, 9.74], "O104": [3.03, 0.9, 10.38], "O105": [7.86, 6.76, 3.06], "O106": [1.33, 9.34, 7.2], "O107": [0.72, -0.22, 9.83], "O108": [6.39, 5.84, 5.77]}}, "gap_in_hse06_ev": 5.61, "gap_in_r2scan_ev": 4.49, "levels": [{"charges": "0/−1", "above_valence_edge_in_hse06_ev": 4.99, "below_conduction_edge_in_hse06_ev": 0.62, "above_valence_edge_in_r2scan_ev": 4.19}, {"charges": "−1/−2", "above_valence_edge_in_hse06_ev": 4.69, "below_conduction_edge_in_hse06_ev": 0.92, "above_valence_edge_in_r2scan_ev": 3.9}, {"charges": "0/−2", "above_valence_edge_in_hse06_ev": 4.84, "below_conduction_edge_in_hse06_ev": 0.77, "above_valence_edge_in_r2scan_ev": 4.04}], "vertical_levels": [{"from_charge": "−1", "to_charge": "0", "above_valence_edge_in_hse06_ev": 3.72, "below_conduction_edge_in_hse06_ev": 1.89}, {"from_charge": "−1", "to_charge": "−2", "above_valence_edge_in_hse06_ev": 5.71, "below_conduction_edge_in_hse06_ev": -0.1, "notes_on_hse06": ["Here it lies within the conduction band."]}, {"from_charge": "−2", "to_charge": "−1", "above_valence_edge_in_hse06_ev": 3.66, "below_conduction_edge_in_hse06_ev": 1.95}], "u_by_charge_in_hse06_ev": {"−1": -0.3}, "states_in_hse06": [{"charge": "0", "unpaired_electrons": 0, "lowest_of_the_charges_tried_at_fermi_levels": "below 4.84 eV", "unpaired_electrons_tried_in_either_method": [0], "starts": {"HSE06": 1, "r²SCAN": 3}, "largest_force_ev_per_angstrom": 0.012}, {"charge": "−1", "unpaired_electrons": 1, "carriers": "bound", "correction_included_in_hse06_ev": 0.08, "atoms_with_most_spin": [{"atom": "Hf15", "spin": 0.23, "bonds": "O at 2.04, O at 2.05, O at 2.06, O at 2.07, O at 2.12, O at 2.20 Å"}], "other_minima": [{"uncorrected_energy_over_this_in_hse06_ev": 0.19, "unpaired_electrons": 1}], "unpaired_electrons_tried_in_either_method": [1], "starts": {"HSE06": 6, "r²SCAN": 13}, "largest_force_ev_per_angstrom": 0.041, "relaxed_positions_of_atoms_that_moved_over_0.15_angstrom": {"O53": [6.73, 9.69, 4.64]}}, {"charge": "−2", "unpaired_electrons": 0, "carriers": "bound", "lowest_of_the_charges_tried_at_fermi_levels": "above 4.84 eV", "correction_included_in_hse06_ev": 0.31, "trapped_pairs": [{"what": "a pair of electrons", "mainly_on": [{"atom": "Hf15", "share": 0.18, "bonds": "O at 2.05, O at 2.07, O at 2.08, O at 2.11, O at 2.13, O at 2.25 Å"}, {"atom": "Hf8", "share": 0.15, "bonds": "O at 2.06, O at 2.11, O at 2.12, O at 2.12, O at 2.26, O at 2.27, O at 2.36 Å"}, {"atom": "Hf26", "share": 0.11, "bonds": "O at 2.07, O at 2.08, O at 2.10, O at 2.12, O at 2.23, O at 2.26, O at 2.46 Å"}]}], "unpaired_electrons_tried_in_either_method": [0], "starts": {"HSE06": 1, "r²SCAN": 17}, "largest_force_ev_per_angstrom": 0.026, "relaxed_positions_of_atoms_that_moved_over_0.15_angstrom": {"Hf5": [4.38, 5.85, 6.08], "Hf8": [9.71, 7.13, 3.64], "Hf26": [6.7, 7.69, 4.52], "Hf29": [3.66, 2.49, 6.61], "Hf30": [4.42, 0.06, 9.47], "Hf33": [6.1, 10.56, 6.59], "O37": [9.8, 5.28, 2.6], "O43": [3.73, 9.25, 9.39], "O46": [4.69, 7.09, 7.64], "O47": [5.0, 1.32, 5.57], "O48": [6.83, 5.1, 8.91], "O49": [7.97, 9.18, 1.27], "O53": [6.62, 9.78, 4.66], "O54": [3.02, 4.38, 5.45], "O56": [6.68, 8.59, 6.8], "O57": [8.72, 3.61, 0.53], "O58": [6.57, 10.73, 8.55], "O60": [8.52, 6.33, 7.66], "O66": [4.29, 10.32, 7.33], "O68": [8.48, 6.21, 0.48], "O70": [6.15, 10.76, 0.39], "O73": [8.65, 7.7, 5.37], "O76": [0.88, 5.25, 3.74], "O81": [1.98, 1.72, 7.39], "O82": [4.69, 4.16, 7.31], "O85": [4.9, 3.35, 10.72], "O86": [4.64, 1.78, 8.28], "O87": [10.49, 9.25, 3.85], "O89": [2.62, 1.9, 4.87], "O103": [7.73, 8.21, 9.62], "O104": [2.81, 0.95, 10.22], "O105": [7.73, 6.59, 3.08], "O108": [6.47, 5.99, 5.95]}}]}